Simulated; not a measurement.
{"material": "amorphous SiO₂/largely crystalline HfO₂ with an oxide layer of 50% Sc and 50% Sr", "family": "dipole layers between amorphous silica and largely crystalline hafnia", "design": {"dopant": "Sr", "codopant": "Sc", "share": 50}, "added_cations_1e14_per_cm2": {"Sc": 3.63, "Sr": 3.63}, "method": "Learned potentials made this structure. NEP89 quenched the two films, and PET-MAD relaxed them, and then, with every mass set to 25 u, melted the middle of the stack at 5000 K, held it at 3200 K for 4.5 ps, cooled it to 1400 K in 9 ps and then to 100 K, and relaxed it. r²SCAN at 500 eV (PAW, Γ point, dipole correction) then relaxed it for up to 12 steps, towards 0.12 eV/Å. Atoms tagged 0 stayed where the potentials put them, and those tagged 2 moved as one body. The undoped stacks' and crystalline oxides' values were calculated beforehand in the DFT code, with the same PAW files. A threshold shift is the vacuum step of a blank, which is the same stack with a layer of HfO₂, less this stack's.", "check_against_measurements": "This method missed its check: for six elements, differences between mean shifts were 0.32 V off, where 0.25 was allowed and predicting no change gives 0.44. That supports a large change's direction, and not its size. The other quantities are unchecked. Measured with Sc alone, in other stacks: −0.05 V for a whole film of its oxide, with fixed charge taken out (Adachi et al., ECS Transactions 11(4), 157, 2007). Measured with Sr alone, in other stacks: the most negative of five caps of unknown dose (Kirsch et al., Applied Physics Letters, 2008), whose shifts were 0.25 to 0.6 V in size (Sivasubramani et al., VLSI Symposium 2007).", "limits": "There is no silicon channel, gate metal or fixed charge, and the layer was put at the interface by hand. The potentials have no explicit long-range electrostatics. PET-MAD's energies favour large dipoles more than r²SCAN's do, so it probably exaggerates differences between layers. The slab's free faces can set its gap. The melt's height is fixed by an assumed volume for each oxide, which the added thickness mostly repeats.", "note": "This is one small glass. Its step scatters from glass to glass by 0.6 to 1.2 V, depending on the layer, so only the mean of many is a prediction. A state's shares are as the DFT code divides it among the atoms, and another division would give other shares.", "zero_of_the_shifts": "The blank only adds HfO₂ to HfO₂, which should shift nothing, yet its vacuum step lies 0.26 ± 0.05 V from that of the stack with no layer, for an unknown cause. So the zero of these shifts is unsure by about that much, and those from the blank were mostly more negative than the measured ones.", "threshold_shift_of_all_cells_V": {"mean": -0.715, "standard_error": 0.079, "cells": 128, "mean_from_the_stack_with_no_layer": -0.45}, "r2SCAN": {"vacuum_step_hafnia_less_silica_eV": -1.969, "slab_gap_eV": 3.766, "highest_filled_state_shares": {"Si": 0.05, "O": 0.94, "Hf": 0.0, "Sr": 0.01, "Sc": 0.0}, "lowest_empty_state_shares": {"Si": 0.0, "O": 0.39, "Hf": 0.57, "Sr": 0.0, "Sc": 0.03}, "threshold_shift_V": 0.052, "largest_force_left_eV_per_angstrom": 0.114, "dopants": {"Sc": {"effective_coordination_number": 5.48, "oxygen_bond_angstrom": 2.125, "share_of_its_oxygens_on_Si": 0.65, "share_of_its_oxygens_on_Hf": 0.4}, "Sr": {"effective_coordination_number": 5.1, "oxygen_bond_angstrom": 2.567, "share_of_its_oxygens_on_Si": 0.81, "share_of_its_oxygens_on_Hf": 0.33}}, "Si_O_Si_bridges": 38, "oxygens_on_one_Si": 20, "O_O_bonds": 0}, "structure_from_the_learned_potentials": {"cell_angstrom": [10.5, 10.5, 29.0], "elements": "Si Si O O Si O Si O O O O O Si O O O Si O O O O Si O O Si O O O O O Si O O O O O O Si O O Si O O O Si O O O O O O Si O Si O O O Si O Si Si O Si Si Si Si Si O Si O Si O O O O Hf O Hf O O Hf O O Hf Hf Hf O Hf Hf O Hf O O O O O O O O Hf Hf O O O Hf Hf O Hf O O O O O Hf O O Hf Hf O O O Hf O O O O O Hf O O O Hf Hf O O O O Hf Hf Hf O O O O O O Sr Sc O O Sr O O O O Sc Sr Sr Sc O Sc O", "tags": "111011001010100101001111001110011000111011100111001000000111101000000110222122221111121121111222212122212212221121122211112111211122212211212121111111111111111111", "positions_angstrom": [[3.053, 9.19, 16.519], [1.706, 4.865, 15.819], [9.544, 7.609, 10.081], [8.092, 8.083, 7.838], [0.287, 3.124, 9.133], [7.55, 7.544, 13.643], [3.524, 4.917, 7.864], [3.116, 3.634, 6.919], [4.617, 9.196, 10.539], [4.098, 6.416, 5.372], [4.324, 3.294, 11.518], [0.769, 2.7, 5.943], [10.005, 6.595, 14.362], [2.774, 8.664, 6.342], [2.64, 6.227, 7.505], [7.746, 1.388, 9.661], [5.498, 5.743, 6.004], [0.569, 4.536, 9.74], [1.29, 6.825, 5.416], [4.812, 10.078, 5.936], [7.117, 9.155, 11.307], [4.33, 4.832, 10.843], [8.806, 5.365, 14.179], [1.943, 9.219, 10.412], [6.309, 0.128, 6.13], [5.06, 5.32, 7.51], [5.58, 0.861, 11.735], [3.646, 5.892, 11.816], [3.431, 4.72, 9.461], [6.863, 2.955, 7.573], [2.055, 2.389, 6.899], [5.224, 2.083, 9.386], [5.081, 9.252, 13.133], [10.346, 6.828, 7.757], [1.585, 2.335, 8.457], [8.13, 5.674, 8.851], [0.641, 3.678, 16.089], [8.562, 2.202, 10.771], [3.239, 0.954, 10.663], [6.619, 6.899, 5.948], [8.811, 0.51, 13.382], [10.168, 2.112, 10.355], [7.843, 6.045, 11.661], [3.594, 10.123, 8.371], [2.75, 7.057, 6.111], [8.051, 3.719, 10.665], [5.851, 5.133, 10.31], [10.285, 7.163, 12.89], [6.418, 1.572, 5.371], [9.166, 7.465, 5.516], [8.353, 1.657, 12.259], [3.431, 10.082, 6.764], [10.021, 4.987, 6.006], [7.791, 7.989, 6.231], [2.642, 0.963, 6.401], [6.151, 4.342, 5.397], [6.517, 0.387, 7.715], [5.678, 9.679, 11.683], [9.743, 1.29, 14.408], [3.296, 9.907, 9.944], [4.619, 1.835, 10.867], [9.66, 3.036, 7.926], [7.463, 5.165, 10.295], [9.029, 7.041, 8.677], [10.364, 6.546, 6.146], [6.956, 3.012, 5.94], [6.589, 1.735, 8.6], [8.534, 3.008, 5.544], [9.867, 3.431, 6.351], [3.165, 4.636, 15.138], [7.519, 5.963, 13.3], [7.341, 9.453, 5.677], [6.07, 7.402, 23.623], [8.462, 9.151, 21.616], [3.262, 0.402, 23.571], [5.78, 3.913, 18.286], [5.741, 2.152, 21.812], [9.879, 0.398, 22.101], [6.069, 0.403, 23.623], [3.212, 9.153, 21.614], [0.523, 3.844, 18.208], [9.695, 2.147, 17.933], [4.42, 3.898, 19.947], [3.126, 2.163, 19.488], [5.033, 3.959, 14.764], [7.213, 9.151, 23.201], [1.937, 4.034, 19.64], [8.298, 2.158, 19.475], [4.628, 7.402, 22.097], [7.216, 3.872, 19.728], [3.007, 9.157, 19.518], [6.861, 8.706, 18.496], [1.833, 5.42, 17.388], [5.741, 5.651, 21.811], [3.212, 2.153, 21.614], [0.82, 0.399, 23.627], [3.212, 5.655, 21.614], [5.94, 7.538, 15.936], [8.51, 3.903, 23.575], [8.526, 5.562, 19.481], [1.965, 5.649, 23.201], [6.069, 3.903, 23.625], [0.49, 9.151, 21.813], [4.353, 7.442, 19.901], [7.214, 5.651, 23.202], [1.965, 2.15, 23.201], [6.127, 5.2, 13.59], [7.214, 2.151, 23.202], [0.82, 3.9, 23.629], [3.26, 3.902, 23.57], [9.274, 7.398, 19.997], [4.412, 5.578, 17.95], [8.462, 2.153, 21.617], [5.567, 7.31, 17.851], [9.544, 7.611, 15.589], [3.262, 7.402, 23.573], [9.877, 7.4, 22.102], [4.628, 3.903, 22.097], [4.402, 0.319, 19.862], [9.723, 3.843, 19.928], [6.171, 4.107, 16.283], [3.034, 5.739, 19.383], [0.49, 5.65, 21.815], [9.862, 5.61, 17.974], [1.848, 0.332, 19.844], [1.846, 7.466, 19.104], [0.489, 2.15, 21.816], [5.835, 0.474, 18.156], [4.542, 2.15, 18.029], [1.875, 9.762, 17.5], [0.821, 7.4, 23.626], [1.966, 9.149, 23.2], [9.877, 3.9, 22.102], [9.866, 9.234, 17.987], [8.511, 7.402, 23.576], [8.511, 0.4, 23.574], [7.212, 0.419, 19.642], [8.494, 9.216, 19.486], [4.629, 0.403, 22.098], [0.49, 0.506, 18.36], [5.74, 9.153, 21.811], [9.687, 0.46, 19.97], [8.462, 5.654, 21.616], [5.183, 2.121, 14.377], [6.932, 5.922, 18.354], [3.627, 10.034, 15.313], [3.99, 7.267, 13.975], [7.574, 8.612, 15.41], [6.356, 10.298, 16.355], [9.641, 9.898, 12.517], [1.052, 0.554, 11.791], [0.904, 5.951, 14.91], [4.218, 9.086, 17.76], [2.454, 7.756, 16.114], [7.537, 10.289, 14.114], [8.747, 8.207, 11.842], [1.372, 6.625, 10.509], [8.752, 2.995, 15.684], [5.426, 0.205, 14.585], [1.731, 2.112, 18.031], [0.603, 7.41, 17.342], [7.022, 2.176, 17.866]]}, "structure_after_r2SCAN": {"cell_angstrom": [10.5, 10.5, 29.0], "elements": "Si Si O O Si O Si O O O O O Si O O O Si O O O O Si O O Si O O O O O Si O O O O O O Si O O Si O O O Si O O O O O O Si O Si O O O Si O Si Si O Si Si Si Si Si O Si O Si O O O O Hf O Hf O O Hf O O Hf Hf Hf O Hf Hf O Hf O O O O O O O O Hf Hf O O O Hf Hf O Hf O O O O O Hf O O Hf Hf O O O Hf O O O O O Hf O O O Hf Hf O O O O Hf Hf Hf O O O O O O Sr Sc O O Sr O O O O Sc Sr Sr Sc O Sc O", "tags": "111011001010100101001111001110011000111011100111001000000111101000000110222122221111121121111222212122212212221121122211112111211122212211212121111111111111111111", "positions_angstrom": [[3.399, 9.096, 16.228], [1.972, 4.804, 15.534], [9.636, 7.596, 10.034], [8.092, 8.083, 7.838], [0.295, 3.124, 9.126], [7.775, 7.532, 13.534], [3.524, 4.917, 7.864], [3.116, 3.634, 6.919], [4.695, 9.143, 10.412], [4.098, 6.416, 5.372], [4.414, 3.256, 11.539], [0.769, 2.7, 5.943], [10.166, 6.588, 14.203], [2.774, 8.664, 6.342], [2.64, 6.227, 7.505], [7.761, 1.389, 9.648], [5.498, 5.743, 6.004], [0.587, 4.54, 9.719], [1.29, 6.825, 5.416], [4.812, 10.078, 5.936], [7.264, 9.115, 11.017], [4.376, 4.777, 10.809], [9.005, 5.338, 14.01], [2.016, 9.192, 10.482], [6.309, 0.128, 6.13], [5.06, 5.32, 7.51], [5.678, 0.77, 11.68], [3.693, 5.842, 11.77], [3.456, 4.659, 9.452], [6.863, 2.955, 7.573], [2.055, 2.389, 6.899], [5.236, 2.086, 9.388], [5.385, 9.084, 12.937], [10.346, 6.828, 7.757], [1.585, 2.335, 8.457], [8.13, 5.674, 8.851], [0.981, 3.554, 15.75], [8.6, 2.199, 10.742], [3.323, 0.913, 10.686], [6.619, 6.899, 5.948], [8.999, 0.486, 13.181], [10.2, 2.116, 10.354], [7.972, 6.063, 11.548], [3.594, 10.123, 8.371], [2.75, 7.057, 6.111], [8.075, 3.708, 10.652], [5.888, 5.112, 10.299], [10.484, 7.179, 12.76], [6.418, 1.572, 5.371], [9.166, 7.465, 5.516], [8.357, 1.706, 12.255], [3.431, 10.082, 6.764], [10.021, 4.987, 6.006], [7.791, 7.989, 6.231], [2.642, 0.963, 6.401], [6.151, 4.342, 5.397], [6.517, 0.387, 7.715], [5.836, 9.585, 11.471], [10.11, 1.216, 14.072], [3.333, 9.877, 9.939], [4.693, 1.792, 10.875], [9.66, 3.036, 7.926], [7.494, 5.141, 10.259], [9.029, 7.041, 8.677], [10.364, 6.546, 6.146], [6.956, 3.012, 5.94], [6.589, 1.735, 8.6], [8.534, 3.008, 5.544], [9.867, 3.431, 6.351], [3.399, 4.657, 14.801], [7.701, 5.964, 13.17], [7.341, 9.453, 5.677], [6.465, 7.262, 23.27], [8.857, 9.011, 21.263], [3.657, 0.262, 23.217], [6.152, 3.819, 17.977], [6.136, 2.012, 21.459], [10.274, 0.258, 21.748], [6.464, 0.263, 23.27], [3.608, 9.013, 21.26], [0.883, 3.7, 17.89], [10.048, 2.011, 17.588], [4.802, 3.763, 19.618], [3.483, 2.063, 19.157], [5.249, 3.889, 14.499], [7.608, 9.011, 22.847], [2.305, 3.916, 19.323], [8.661, 1.99, 19.129], [5.023, 7.262, 21.743], [7.601, 3.704, 19.42], [3.356, 9.055, 19.179], [7.494, 8.444, 17.814], [2.159, 5.297, 17.11], [6.136, 5.511, 21.458], [3.607, 2.013, 21.261], [1.215, 0.259, 23.273], [3.607, 5.515, 21.261], [6.111, 7.376, 15.655], [8.905, 3.763, 23.222], [8.886, 5.4, 19.141], [2.36, 5.509, 22.848], [6.464, 3.763, 23.272], [0.885, 9.011, 21.46], [4.762, 7.323, 19.552], [7.61, 5.511, 22.848], [2.36, 2.01, 22.848], [6.315, 5.182, 13.396], [7.609, 2.011, 22.848], [1.215, 3.76, 23.276], [3.656, 3.762, 23.216], [9.661, 7.239, 19.634], [4.744, 5.445, 17.616], [8.857, 2.013, 21.264], [5.915, 7.17, 17.576], [9.734, 7.578, 15.444], [3.657, 7.262, 23.219], [10.272, 7.26, 21.748], [5.024, 3.763, 21.744], [4.778, 0.204, 19.504], [10.103, 3.695, 19.585], [6.465, 3.98, 15.964], [3.376, 5.632, 19.048], [0.885, 5.51, 21.461], [10.164, 5.427, 17.596], [2.204, 0.245, 19.576], [2.222, 7.358, 18.792], [0.884, 2.01, 21.463], [6.135, 0.439, 17.809], [4.867, 2.067, 17.675], [2.381, 9.799, 17.271], [1.216, 7.26, 23.273], [2.361, 9.009, 22.847], [10.273, 3.76, 21.749], [10.371, 9.099, 17.681], [8.906, 7.262, 23.223], [8.906, 0.26, 23.221], [7.585, 0.201, 19.204], [8.92, 9.048, 19.082], [5.024, 0.263, 21.745], [0.883, 0.407, 18.054], [6.135, 9.013, 21.457], [10.047, 0.321, 19.625], [8.857, 5.514, 21.263], [5.314, 2.056, 14.131], [7.25, 5.736, 18.08], [3.888, 9.919, 14.979], [4.219, 7.184, 13.76], [7.736, 8.558, 15.351], [6.511, 10.208, 16.044], [9.748, 9.965, 12.174], [1.222, 0.652, 11.934], [1.048, 5.953, 14.841], [4.586, 8.906, 17.438], [2.669, 7.71, 15.859], [7.817, 10.242, 13.984], [8.862, 8.23, 11.734], [1.425, 6.634, 10.47], [9.06, 2.944, 15.352], [5.66, 0.142, 14.235], [2.097, 2.017, 17.706], [0.87, 7.229, 16.972], [7.372, 2.072, 17.532]]}, "run_times": ["melt and quench of 2 cells with the learned potential PET-MAD, 64 runs (162 atoms): 1,805 to 4,701 s each on 4 vCPUs (AMD EPYC, Intel Xeon).", "r²SCAN relaxation, 128 runs (162 atoms): 118 to 1,779 s each on 16 vCPUs (AMD EPYC, Intel Xeon).", "HSE06 single point, 4 runs (162 atoms): 430 to 992 s each on 16 vCPUs (AMD EPYC, Intel Xeon)."]}